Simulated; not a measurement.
{"formula": "MgO", "crystal": "MgO", "space_group": "Fm-3m", "property": "how much a point defect lowers the lattice thermal conductivity", "of": {"defect": "Mn on Mg's site", "site": "4a (0, 0, 0)", "charge": 0, "unpaired_electrons": 5, "guest's_distance_from_that_site_in_r²SCAN_Å": 0.0, "masses_amu": {"Mn": 54.9, "Mg": 24.3}, "1e20_per_cm3_as_percent_of_the_atoms": 0.092}, "series": ["Defects on Mg's site in MgO, at a charge of 0, as scatterers of heat", "Mn on Mg's site in MgO, at each charge, as a scatterer of heat", "Mn on Mg's site in different crystals, at a charge of 0, as a scatterer of heat"], "method": {"programs": "VASP 6.6.1 for the forces, phono3py 4.13 for three-phonon scattering and the Boltzmann equation, FourPhonon 1.3 for four-phonon scattering, and our own scripts for the sum over the three lowest branches, isotope scattering (by Tamura's formula), relaxations, force constants and T-matrix", "steps": ["The defect's spin and starting structure were taken from a separate search of ours in VASP, among several structures.", "It was relaxed in r²SCAN in supercells of 64 and 216 sites, and from r²SCAN's structure in HSE06 and in PBEsol in 64, each at that method's own lattice constants, with its spin held. Since one k-point can distort a defect in the small supercell, r²SCAN relaxed it there with 4 symmetric ones, and the force that one alone then leaves was taken out of the other two methods' relaxations. Its distances and stretching constants are given for the large supercell in r²SCAN, and for the small one in the other two. ", "In each of those, force constants were calculated for the guest and its first neighbours, and for any far-moved or spin-bearing atoms and their neighbours, by moves of ±0.02 Å, with symmetry used for equivalent atoms. In r²SCAN's small supercell that was done for the nearest 19 atoms, out to about the second neighbours, and every method takes the outer ones' part from there. HSE06 and PBEsol take the change from the small supercell to the large one from r²SCAN. Further out, to about 8 Å, the change in the force constants comes from the defect's strain and the pure crystal's third-order constants.", "Each phonon's rate of scattering is the T-matrix's, which holds to all orders for one defect in an endless crystal (after Mingo and others, 2010). It's averaged over the defect's orientations, multiplied by the concentration, and added to the phonon's other rates. A rate that is given for a frequency is a weighted mean over the phonons within about 12% of it, each scaled to it as the fourth power (or within about 20% and as the square, for the pure crystal's). So near a sharp resonance it can be far from the rate at that very frequency. Mass and bonds interfere, so their separate parts don't add up to the whole. A resonance here is a frequency at which one scattering channel's phase shift rises through an odd multiple of π/2, where that channel scatters as strongly as it can. It may be sharp or very broad, and is counted only if the shift goes on by at least 0.1π before it falls back. The shifts are found with the crystal's spectrum smoothed over about 0.2% of its highest frequency, so a resonance that needs a sharper feature of that spectrum, such as a flat band's edge, isn't counted. In 200 tests on coarser grids of frequencies and wavevectors, 96% gave the same result within 3%. In the others the lowest resonance moved by up to 60%, or was found on only one grid.", "The pure crystal was relaxed in each method, at 0 K and with no thermal expansion. HSE06's was relaxed in r²SCAN with the hybrid's change in the forces and stress added, as found in a supercell of 64 atoms.", "Its harmonic force constants come from moving each atom by ±0.02 Å, in r²SCAN in a supercell of 216 atoms. HSE06's and PBEsol's are those, plus the method's own difference from r²SCAN in 64 atoms. Each supercell has one k-point, away from Γ, and a cutoff of 420 eV. The dipoles' long-range part has VASP's Born charges in PBEsol, and the electronic permittivity in r²SCAN from our DFT code. It's multiplied by 1.01 in HSE06 and 0.92 in PBEsol, as fitted to their distant force constants.", "Its third- and fourth-order constants were fitted to the forces in small, randomly shaken supercells, in r²SCAN and in PBEsol. HSE06 has no fit of its own. It takes r²SCAN's, with the third order multiplied by 0.98, the ratio of the two methods' cubic forces in one shaken supercell.", "The conductivity is the lattice's alone, with three-phonon, four-phonon and natural isotope scattering, and is a mean over directions unless one is named. Relaxation times were summed over a mesh of 29,791 wavevectors, except in the three lowest branches, which our own script summed over 6,000 distinct ones that crowd towards Γ. There the three- and four-phonon rates are interpolated, with the three-phonon ones near Γ calculated on meshes two and four times as fine. For longer waves than were calculated, both are taken to fall as the square of the frequency. What the full solution of the Boltzmann equation adds to the relaxation times' result was taken from a mesh of 9,261 wavevectors, and the tunnelling between branches was added."], "known_error": "This method missed our pass mark against measurements at 300 K. For 11 impurities that give few free carriers, r²SCAN's added thermal resistivity is typically off by a factor of 1.6, either way, where the mark was 1.5. The worst three are off by 2.5 to 3, and the conductivity itself typically by 22%. Of 21 pairs of their samples that differ clearly, 15 are in the right order. A twelfth impurity gave no result. No oxide is in that check. The change in the force constants is cut off beyond the nearest atoms, in every method alike. Against r²SCAN's own forces for a frozen sound wave, on ten dopants, that put the bonds' part of the scattering off by about 10% in the middle of the acoustic band, and by a typical factor of 1.5 (2.7 at worst) at the lowest frequencies tested, either way. Against published calculations of 12 defects, r²SCAN's added resistivity is within 40% for nine. For three shallow dopants it's about two to four times smaller than theirs, which we haven't explained."}, "results": {"r²SCAN": {"mean_conductivity_at_300_K_W_per_m_K": {"pure": 50.4, "1e17 per cm³": 50.3, "1e18 per cm³": 50.2, "1e19 per cm³": 49.1, "1e20 per cm³": 42.5, "1e21 per cm³": 25.6}, "defects_per_cm3_that_lower_it_by": {"a tenth": 5.3e+19, "half": "over 1e21"}, "with_1e20_defects_per_cm3": {"fall_at_300_K_percent": 16, "added_thermal_resistivity_at_300_K_m_K_per_kW": 3.7, "conductivity_at_300_K_with_part_of_the_scattering_W_per_m_K": {"the change of mass alone": 43.8, "the change of the bonds alone": 48.4}, "other_conductivities_W_per_m_K": {"at 200 K": {"pure": 81.8, "with_defects": 63.0}, "at 400 K": {"pure": 36.0, "with_defects": 31.8}, "at 600 K": {"pure": 22.3, "with_defects": 20.6}, "with boundaries that limit free paths to 20 nm, at 300 K": {"pure": 19.7, "with_defects": 18.0}, "with boundaries that limit free paths to 100 nm, at 300 K": {"pure": 32.9, "with_defects": 28.2}, "with boundaries that limit free paths to 1000 nm, at 300 K": {"pure": 44.2, "with_defects": 36.9}}, "below_which_half_of_the_heat_is_carried_by_relaxation_times_at_300_K": {"frequency_THz": {"pure": 6.9}, "free_path_nm": {"pure": 33}}, "mean_scattering_rates_of_phonons_at_300_K_per_ns": {"2 THz": {"by_the_defects": 0.18, "by_their_mass_alone": 0.17, "by_their_bonds_alone": 0.024, "in_the_pure_crystal": 55}, "3 THz": {"by_the_defects": 1.2, "by_their_mass_alone": 1.1, "by_their_bonds_alone": 0.13, "in_the_pure_crystal": 140}, "4 THz": {"by_the_defects": 6.4, "by_their_mass_alone": 5.6, "by_their_bonds_alone": 0.44, "in_the_pure_crystal": 300}, "6 THz": {"by_the_defects": 160, "by_their_mass_alone": 110, "by_their_bonds_alone": 2.3, "in_the_pure_crystal": 330}, "8 THz": {"by_the_defects": 42, "by_their_mass_alone": 43, "by_their_bonds_alone": 15, "in_the_pure_crystal": 370}, "12 THz": {"by_the_defects": 64, "by_their_mass_alone": 17, "by_their_bonds_alone": 58, "in_the_pure_crystal": 540}}}, "lowest_resonance": {"frequency_THz": 6.2}, "the_guest's_neighbours": [{"to": "6 O", "distance_Å": 2.16, "stretching_constant_eV_per_Å2": 2.7}], "Mg's_neighbours_in_the_pure_crystal": [{"to": "6 O", "distance_Å": 2.1, "stretching_constant_eV_per_Å2": 1.4}], "principal_stiffnesses_against_moving_that_atom_alone_eV_per_Å2": {"Mn": [12.1, 12.1, 12.1], "Mg in the pure crystal": [12.3, 12.3, 12.3]}}, "HSE06": {"mean_conductivity_at_300_K_W_per_m_K": {"pure": 51.2, "1e17 per cm³": 51.2, "1e18 per cm³": 51.1, "1e19 per cm³": 50.0, "1e20 per cm³": 43.4, "1e21 per cm³": 26.4}, "defects_per_cm3_that_lower_it_by": {"a tenth": 5.4e+19, "half": "over 1e21"}, "with_1e20_defects_per_cm3": {"fall_at_300_K_percent": 15, "added_thermal_resistivity_at_300_K_m_K_per_kW": 3.5, "conductivity_at_300_K_with_part_of_the_scattering_W_per_m_K": {"the change of mass alone": 44.6, "the change of the bonds alone": 49.5}, "other_conductivities_W_per_m_K": {"at 200 K": {"pure": 83.3, "with_defects": 64.5}, "at 400 K": {"pure": 36.7, "with_defects": 32.5}, "at 600 K": {"pure": 22.6, "with_defects": 20.9}, "with boundaries that limit free paths to 20 nm, at 300 K": {"pure": 19.8, "with_defects": 18.1}, "with boundaries that limit free paths to 100 nm, at 300 K": {"pure": 33.2, "with_defects": 28.5}, "with boundaries that limit free paths to 1000 nm, at 300 K": {"pure": 44.8, "with_defects": 37.5}}, "below_which_half_of_the_heat_is_carried_by_relaxation_times_at_300_K": {"frequency_THz": {"pure": 6.8}, "free_path_nm": {"pure": 34}}, "mean_scattering_rates_of_phonons_at_300_K_per_ns": {"2 THz": {"by_the_defects": 0.18, "by_their_mass_alone": 0.17, "by_their_bonds_alone": 0.02, "in_the_pure_crystal": 53}, "3 THz": {"by_the_defects": 1.2, "by_their_mass_alone": 1.1, "by_their_bonds_alone": 0.11, "in_the_pure_crystal": 130}, "4 THz": {"by_the_defects": 6.5, "by_their_mass_alone": 5.8, "by_their_bonds_alone": 0.38, "in_the_pure_crystal": 290}, "6 THz": {"by_the_defects": 160, "by_their_mass_alone": 120, "by_their_bonds_alone": 2.1, "in_the_pure_crystal": 330}, "8 THz": {"by_the_defects": 41, "by_their_mass_alone": 42, "by_their_bonds_alone": 15, "in_the_pure_crystal": 370}, "12 THz": {"by_the_defects": 63, "by_their_mass_alone": 17, "by_their_bonds_alone": 56, "in_the_pure_crystal": 540}}}, "lowest_resonance": {"frequency_THz": 6.2}, "the_guest's_neighbours": [{"to": "6 O", "distance_Å": 2.15, "stretching_constant_eV_per_Å2": 2.6}], "Mg's_neighbours_in_the_pure_crystal": [{"to": "6 O", "distance_Å": 2.1, "stretching_constant_eV_per_Å2": 1.3}], "principal_stiffnesses_against_moving_that_atom_alone_eV_per_Å2": {"Mn": [12.1, 12.1, 12.1], "Mg in the pure crystal": [12.3, 12.3, 12.3]}}, "PBEsol": {"mean_conductivity_at_300_K_W_per_m_K": {"pure": 50.5, "1e17 per cm³": 50.5, "1e18 per cm³": 50.4, "1e19 per cm³": 49.3, "1e20 per cm³": 42.8, "1e21 per cm³": 25.5}, "defects_per_cm3_that_lower_it_by": {"a tenth": 5.4e+19, "half": "over 1e21"}, "with_1e20_defects_per_cm3": {"fall_at_300_K_percent": 15, "added_thermal_resistivity_at_300_K_m_K_per_kW": 3.6, "conductivity_at_300_K_with_part_of_the_scattering_W_per_m_K": {"the change of mass alone": 43.8, "the change of the bonds alone": 48.4}, "other_conductivities_W_per_m_K": {"at 200 K": {"pure": 81.1, "with_defects": 62.5}, "at 400 K": {"pure": 36.2, "with_defects": 32.0}, "at 600 K": {"pure": 22.3, "with_defects": 20.6}, "with boundaries that limit free paths to 20 nm, at 300 K": {"pure": 20.0, "with_defects": 18.4}, "with boundaries that limit free paths to 100 nm, at 300 K": {"pure": 33.5, "with_defects": 28.9}, "with boundaries that limit free paths to 1000 nm, at 300 K": {"pure": 44.8, "with_defects": 37.5}}, "below_which_half_of_the_heat_is_carried_by_relaxation_times_at_300_K": {"frequency_THz": {"pure": 6.9}, "free_path_nm": {"pure": 30}}, "mean_scattering_rates_of_phonons_at_300_K_per_ns": {"2 THz": {"by_the_defects": 0.22, "by_their_mass_alone": 0.19, "by_their_bonds_alone": 0.029, "in_the_pure_crystal": 55}, "3 THz": {"by_the_defects": 1.7, "by_their_mass_alone": 1.3, "by_their_bonds_alone": 0.15, "in_the_pure_crystal": 150}, "4 THz": {"by_the_defects": 12, "by_their_mass_alone": 6.5, "by_their_bonds_alone": 0.49, "in_the_pure_crystal": 290}, "6 THz": {"by_the_defects": 140, "by_their_mass_alone": 120, "by_their_bonds_alone": 2.9, "in_the_pure_crystal": 310}, "8 THz": {"by_the_defects": 32, "by_their_mass_alone": 36, "by_their_bonds_alone": 29, "in_the_pure_crystal": 350}, "12 THz": {"by_the_defects": 48, "by_their_mass_alone": 17, "by_their_bonds_alone": 40, "in_the_pure_crystal": 550}}}, "lowest_resonance": {"frequency_THz": 5.6}, "the_guest's_neighbours": [{"to": "6 O", "distance_Å": 2.15, "stretching_constant_eV_per_Å2": 2.0}], "Mg's_neighbours_in_the_pure_crystal": [{"to": "6 O", "distance_Å": 2.1, "stretching_constant_eV_per_Å2": 1.3}], "principal_stiffnesses_against_moving_that_atom_alone_eV_per_Å2": {"Mn": [10.1, 10.1, 10.1], "Mg in the pure crystal": [11.8, 11.8, 11.8]}}}, "agreement": "At 300 K, 1e20 of these defects per cm³ lower the mean conductivity by 16% in r²SCAN, 15% in HSE06 and 15% in PBEsol. So the methods agree closely on the added resistivity, whose largest value is 1.04 times the smallest. Beside that of the Mg that it replaces, the guest's mean stiffness is 2% lower in r²SCAN, 2% lower in HSE06 and 15% lower in PBEsol. In every method the change of mass alone scatters more than that of the bonds. The lowest resonance is at 6.2 THz in r²SCAN, 6.2 THz in HSE06 and 5.6 THz in PBEsol.", "structure": {"host": {"cell_in_Å": {"r²SCAN": {"a": 4.193}, "HSE06": {"a": 4.197}, "PBEsol": {"a": 4.208}}, "sites_in_r²SCAN": [["Mg", "4a", 0.0, 0.0, 0.0], ["O", "4b", 0.5, 0.5, 0.5]], "starting_structure": "a measured one from the Crystallography Open Database"}, "the_guest's_place_in_r²SCAN_as_fractions_of_the_cell": [0.0, 0.0, 0.0], "nearby_atoms_in_r²SCAN_in_Å_from_the_guest_with_x_along_a_and_y_in_the_plane_of_a_and_b": [["Mn", 0.0, 0.0, 0.0], ["O", 0.0, 0.0, 2.16], ["O", 0.0, 2.16, 0.0], ["O", -2.16, 0.0, 0.0], ["O", 2.16, 0.0, 0.0], ["O", 0.0, -2.16, 0.0], ["O", 0.0, 0.0, -2.16], ["Mg", 2.1, 2.1, 0.0], ["Mg", -2.1, -2.1, 0.0], ["Mg", -2.1, 0.0, -2.1], ["Mg", 0.0, 2.1, -2.1], ["Mg", 2.1, 0.0, 2.1], ["Mg", 0.0, -2.1, 2.1], ["Mg", 2.1, -2.1, 0.0], ["Mg", 0.0, -2.1, -2.1], ["Mg", 2.1, 0.0, -2.1], ["Mg", -2.1, 2.1, 0.0], ["Mg", -2.1, 0.0, 2.1], ["Mg", 0.0, 2.1, 2.1]]}, "notes": {"on all the methods": ["These values are for this defect alone, spread at random, with no clusters or precipitates. The higher concentrations may be far more than the crystal can dissolve.", "Scattering by the defect's spin, or by its hopping between equivalent distortions, is left out.", "Spin–orbit coupling is left out.", "In r²SCAN, the added resistivity at 1e20 per cm³ changes by 0.76% without the finest mesh of wavevectors, by relaxation times, and by 0.16% if the second neighbours' own force constants come from the strain alone.", "The pure crystal's own force constants and scattering rates were calculated once beforehand, in 138 core-hours, which the runs below leave out."]}, "run_times": ["r²SCAN relaxation in VASP, 3 runs (64 to 216 atoms): 692 to 2,891 s each on 32 vCPUs (AMD EPYC, Intel Xeon).", "r²SCAN relaxation in VASP (64 atoms): 313 s on 16 vCPUs (AMD EPYC).", "r²SCAN force constants in VASP (64 atoms): 1,438 s on 16 vCPUs (AMD EPYC).", "the change in the force constants, and the supercell's stability, 4 runs: 1 to 2 s each on 4 vCPUs (AMD EPYC, Intel Xeon).", "r²SCAN force constants in VASP, 2 runs (216 atoms): 1,963 to 2,182 s each on 32 vCPUs (AMD EPYC, Intel Xeon).", "the T-matrix, and the Boltzmann equation in phono3py, 3 runs: 265 to 347 s each on 16 vCPUs (AMD EPYC, Intel Xeon).", "the scattering's phase shifts, for any resonances, 3 runs: 60 to 91 s each on 16 vCPUs (AMD EPYC).", "HSE06 relaxation in VASP (64 atoms): 371 s on 16 vCPUs (Intel Xeon).", "HSE06 single point, with the orbitals' phases, in VASP (64 atoms): 192 s on 16 vCPUs (Intel Xeon).", "HSE06 force constants in VASP (64 atoms): 1,584 s on 16 vCPUs (Intel Xeon).", "PBEsol relaxation in VASP (64 atoms): 123 s on 16 vCPUs (AMD EPYC).", "PBEsol force constants in VASP (64 atoms): 420 s on 16 vCPUs (Intel Xeon)."]}